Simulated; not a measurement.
{"subject": "A step of wet etching: the In–Sb bond of In(OH)₂(H₂O)–SbH₂, attacked in water by OH⁻, with 3 further water molecules", "context": "The cluster is a free molecule that stands for one site of InSb, with no lattice to hold it. A metal starts with at most four neighbours here, fewer than it has in many solids, and so may react far more easily than its film. Its levels include its uptake of water, which is taken to be fast, so they aren't like for like with a nonmetal's. It can take up only the case's own few waters, which it shares with any second metal, so it may still have too few. The etchant is met in TMAH, KOH and ammonia baths. Clusters and etchants are crossed systematically, so this needn't be a workable etch, and one step's rate isn't a film's etch rate.", "cluster_smiles": "[OH][In:1]([OH])(<-[OH2])[SbH2:2]", "etchant_smiles": "[OH-:3]", "numbered_atoms": "1 is the centre, 2 leaves it, and 3 or an atom like it attacks. Protons on N, O, S and halogens are free to move, so the names are of the starting forms.", "total_charge": -1, "method": {"search": "A learned potential (OrbMol-v2), with a correction for the solvent that we fitted to DFT, searched at random for the complexes, intermediates and saddles, with protons passing directly or by way of the other molecules. It kept only paths on which the named etchant breaks the named bond, though a water may bind the centre too, and which leave the cluster's other bonds whole. So an attack by another of the molecules, on another bond or on a capping group may be faster. Most of that search ran on a quicker network that we taught to copy the potential, which then refined the lowest. A second search tried more of the waters on each metal, and other ways of sharing them and their protons, at the minima and saddles of the likelier paths, and a third did so again at those that then seemed to decide the barrier. DFT converged those that seemed clearly lower, and ωB97M-V chose among them. B3LYP-D4 binds each of a metal's ligands about 10 kJ/mol more weakly than ωB97M-V. That, and its liking for H₃O⁺, were then allowed for in choosing those forms, the paths and the side wells. All structures are closed shells, so no path by way of radicals, or of the solid's own electrons and holes, was searched.", "structures_and_vibrations": "B3LYP-D4 in PySCF, in a C-PCM continuum of water with SMD's radii (but at least 2 Å for metals), then converged the lowest candidates, followed each saddle downhill to both its ends by relaxations in short steps, and gave the vibrations, by differences of its forces. Its basis is def2-SVP on H to F, and def2-TZVP on heavier atoms without the main groups' f functions, with diffuse functions on N, chalcogens and halogens. Every structure, vibration and energy here is from DFT or beyond. ", "energies": "Final energies are single points by PySCF, in the def2-TZVPD basis with density fitting, in SMD's continuum of water at 25 °C, with SMD18's radii for Br and I and at least 2 Å for each metal. Elements past Kr have def2's scalar-relativistic core potentials, and there is no other relativity, no spin–orbit coupling and no counterpoise correction. The second continuum is C-PCM, with 1.2 times the van der Waals radii (1.32 Å for H, and at least 2.4 Å for metals) and no surface tensions. The values in a vacuum are on the same structures. There most ions with two or more negative charges don't bind their last electrons, which only the basis holds in. CCSD(T) is a composite estimate of its basis limit in a vacuum, with ωB97M-V's solvation energy added: Hartree–Fock in quadruple zeta, MP2's correlation extrapolated from triple and quadruple zeta (both by PySCF), and Psi4's DLPNO-CCSD(T) less its local MP2 in triple zeta, with its normal cut-offs, but for a tight one on pairs and looser ones on triples. The bases are jun-cc-pV(n+d)Z for H, B to F and Al to Cl, cc-pwCVnZ for the d block, and aug-cc-pwCVnZ less its highest diffuse shell for the heavier p block, with core potentials from Cu on. The d block's outer cores and the heavier p block's d shells are correlated, and other cores are frozen. On 14 small reactions of ours, the local approximation was 0.014 eV (0.6% of their mean size) from canonical CCSD(T) on average, and at most 0.04 eV (3%), and bound every complex a little too weakly.", "charges_and_bond_orders": "Charges, Wiberg's bond orders (both in intrinsic atomic orbitals) and frontier levels are ωB97M-V's in SMD. Atoms are numbered by their lines in that point's own structure, and angles are in degrees.", "free_energies": "A free energy adds to each method's energy the zero-point and thermal terms of a rigid rotor and harmonic oscillator, with Grimme's free-rotor entropy for soft modes, at 1 mol/L. Each state is the lowest arrangement that was found for it, with no symmetry number or entropy of conformers, so values are for one bond. Changes of conformer and of hydrogen bonds, the moves of protons away from an intermediate's centre or within the reactants' and products' complexes, and a metal's uptake of water are all taken to be fast.", "barriers_and_rates": "The barrier is the largest rise in free energy along the path, from the separate reactants, their complex, or any intermediate that is reached before that rise's top. B3LYP-D4, with estimated thermal terms, judges which minima off the path are so reached. But where such a minimum seemed deep enough to raise the barrier, and its way in lay within about 30 kJ/mol of that top, ωB97M-V at 25 °C settles it for all methods. Every method's barrier is along the path that is lowest by ωB97M-V, which needn't be its own lowest. Rates are Eyring's, with no tunnelling or recrossing. The continuum is that of pure water at 25 °C at every temperature, which is a rough stand-in for a hot or concentrated bath, and its own entropy is counted in the energy. Bringing molecules together costs a gas's entropy here, so a barrier from the separate reactants probably grows too fast with temperature, by roughly 15 kJ/mol in 100 K, and these rates give no reliable activation energy."}, "known_errors": "These calculations missed their check against measurements, in every method. On 31 measured rates of molecules in water, ωB97M-V's barriers are 13 kJ/mol (17%) off on average, which is over a hundredfold in rate. It orders 49 of 53 clearly different pairs of molecules' rates rightly, but its differences are about as far off as the measured ones are large. Against 19 etch rates of Si, Ge and their compounds, each taken as one site's barrier, it's 27 kJ/mol (30%) off, and orders only 16 of 21 clear pairs rightly, so it doesn't predict selectivities. Its 22 activation energies are 30 kJ/mol (51%) too low on average. No molecule tested an oxidation, fluoride's attack on Si, or any bond of Si or Ge but Si–O, and nothing tested HfO₂, ZrO₂, a low-k film or any III–V compound but AlN. For metals, ωB97M-V's barriers are 15 kJ/mol (29%) too low on average for eight exchanges on dissolved Al and Ga. Against nine etch rates of metals' oxides they are 44 (54%) too low, and order only 8 of 14 clear pairs rightly. Water's own path also runs in such a bath, so a barrier above water's doesn't mean that this etchant slows the step. In our own tests, three new searches in place of the one, with an earlier and less thorough way of following them up, moved 102 barriers by 4 kJ/mol (6%) on average, 13 of them by over 10, and by at most 26. Converging and vibrating the structures again in a triple-zeta basis on every atom moved 21 smaller cases' barriers by 1.2 kJ/mol (1.4%) on average, and by at most 4. The forces leave out the grid's response. Adding it, on a finer grid, moved 34 structures' free energies by 0.3 kJ/mol on average (0.4% of a typical barrier), and by at most 3.", "separate_reactants": {"about": "The zero of every level is the cluster alone at 1 mol/L, and the etchant together with its waters at 1 mol/L, each in the continuum. Its metal has taken up no more water there, so the other levels include any that it then binds.", "cluster": {"centre": "In2", "centre's_charge": 1.25, "centre's_neighbours": [{"atoms": "In2–Sb5", "group": "SbH₂, which leaves", "length_ang": 2.779, "bond_order": 0.98, "charge": 0.1}, {"atoms": "In2–O1", "group": "OH₂", "length_ang": 2.359, "bond_order": 0.22, "charge": -0.73, "hydrogen_bonds_accepted": 0, "angle_from_the_leaving_atom": 110}, {"atoms": "In2–O3", "group": "OH", "length_ang": 2.087, "bond_order": 0.55, "charge": -1.02, "hydrogen_bonds_accepted": 0, "angle_from_the_leaving_atom": 129}, {"atoms": "In2–O4", "group": "OH", "length_ang": 2.087, "bond_order": 0.55, "charge": -1.03, "hydrogen_bonds_accepted": 0, "angle_from_the_leaving_atom": 123}], "highest_filled_eV": -8.595, "lowest_empty_eV": 0.283}, "etchant_with_its_waters": {"molecules": "OH⁻ + 3 H₂O", "highest_filled_eV": -9.85}}, "mechanism": "hydrolysis, in which the metal's uptake of water isn't counted as a step of its own", "lowest_path_found": [{"point": "the reactants' complex", "molecules": "InSbH₅O₃⁻ + 4 H₂O", "free_energy_at_25_C_kJ_per_mol": {"ωB97M-V": -33.8, "PBE0-D3(BJ)": -36.1, "r²SCAN-D4": -40.2, "LC-ωPBE-D3(BJ)": -30.5, "ωB97M-V in C-PCM": -58.9}, "energy_without_thermal_terms_by_ωB97M-V_kJ_per_mol": -117.5, "centre": "In2", "centre's_charge": 1.22, "centre's_neighbours": [{"atoms": "In2–Sb5", "group": "SbH₂, which leaves", "length_ang": 2.791, "bond_order": 0.95, "charge": 0.06}, {"atoms": "In2–O1", "group": "OH", "length_ang": 2.119, "bond_order": 0.49, "charge": -0.97, "hydrogen_bonds_accepted": 1, "angle_from_the_leaving_atom": 120}, {"atoms": "In2–O3", "group": "OH", "length_ang": 2.117, "bond_order": 0.49, "charge": -0.96, "hydrogen_bonds_accepted": 1, "angle_from_the_leaving_atom": 120}, {"atoms": "In2–O4", "group": "OH", "length_ang": 2.145, "bond_order": 0.44, "charge": -0.91, "hydrogen_bonds_accepted": 2, "angle_from_the_leaving_atom": 116}], "imaginary_modes_counted_as_real_per_cm": ["33i"]}, {"point": "held point 1", "what": "No lower saddle was found for this part, in which In2–O7 forms and In2–Sb5 breaks. In its place this is the structure relaxed with In2–Sb5 held apart, from which DFT falls to the bonded side when it's let go.", "force_left_on_that_bond_eV_per_ang": 0.09, "free_energy_at_25_C_kJ_per_mol": {"ωB97M-V": 67.3, "PBE0-D3(BJ)": 66.9, "r²SCAN-D4": 63.8, "LC-ωPBE-D3(BJ)": 66.8, "ωB97M-V in C-PCM": 40.4}, "energy_without_thermal_terms_by_ωB97M-V_kJ_per_mol": -5.8, "centre": "In2", "centre's_charge": 1.6, "centre's_neighbours": [{"atoms": "In2–Sb5", "group": "SbH₂, which leaves", "length_ang": 4.407, "bond_order": 0.07, "charge": -0.54}, {"atoms": "In2–O1", "group": "OH", "length_ang": 2.061, "bond_order": 0.57, "charge": -0.94, "hydrogen_bonds_accepted": 1, "angle_from_the_leaving_atom": 156}, {"atoms": "In2–O3", "group": "OH", "length_ang": 2.052, "bond_order": 0.61, "charge": -0.99, "hydrogen_bonds_accepted": 0, "angle_from_the_leaving_atom": 72}, {"atoms": "In2–O4", "group": "OH", "length_ang": 2.07, "bond_order": 0.54, "charge": -0.94, "hydrogen_bonds_accepted": 1, "angle_from_the_leaving_atom": 86}, {"atoms": "In2–O7", "group": "OH₂", "length_ang": 2.193, "bond_order": 0.33, "charge": -0.76, "hydrogen_bonds_accepted": 0, "angle_from_the_leaving_atom": 52}], "other_imaginary_modes_counted_as_real_per_cm": ["22i"]}, {"point": "intermediate 1", "what": "an intermediate with the bond broken, and no new group other than water on the metal", "molecules": "InH₇O₅ + SbH₂⁻ + 2 H₂O", "free_energy_at_25_C_kJ_per_mol": {"ωB97M-V": 57.6, "PBE0-D3(BJ)": 64.8, "r²SCAN-D4": 54.6, "LC-ωPBE-D3(BJ)": 61.2, "ωB97M-V in C-PCM": 29.6}, "energy_without_thermal_terms_by_ωB97M-V_kJ_per_mol": -22.2, "centre": "In2", "centre's_charge": 1.56, "centre's_neighbours": [{"atoms": "In2–Sb5", "group": "SbH₂, which leaves", "length_ang": 4.386, "bond_order": 0.06, "charge": -0.51}, {"atoms": "In2–O1", "group": "OH₂", "length_ang": 2.323, "bond_order": 0.27, "charge": -0.76, "hydrogen_bonds_accepted": 0, "angle_from_the_leaving_atom": 128}, {"atoms": "In2–O3", "group": "OH₂", "length_ang": 2.327, "bond_order": 0.25, "charge": -0.74, "hydrogen_bonds_accepted": 0, "angle_from_the_leaving_atom": 53}, {"atoms": "In2–O4", "group": "OH", "length_ang": 2.085, "bond_order": 0.51, "charge": -0.95, "hydrogen_bonds_accepted": 1, "angle_from_the_leaving_atom": 66}, {"atoms": "In2–O6", "group": "OH", "length_ang": 2.062, "bond_order": 0.59, "charge": -1.0, "hydrogen_bonds_accepted": 0, "angle_from_the_leaving_atom": 141}, {"atoms": "In2–O8", "group": "OH", "length_ang": 2.087, "bond_order": 0.51, "charge": -0.95, "hydrogen_bonds_accepted": 1, "angle_from_the_leaving_atom": 67}]}, {"point": "saddle 1", "what": "Between the two ends of its descents, H11 moves from O3 to Sb5.", "unstable_mode_per_cm": "1247i", "that_mode_mostly_changes": ["O3–H11", "Sb5–H11"], "free_energy_at_25_C_kJ_per_mol": {"ωB97M-V": 90.3, "PBE0-D3(BJ)": 94.9, "r²SCAN-D4": 74.7, "LC-ωPBE-D3(BJ)": 90.3, "ωB97M-V in C-PCM": 60.9}, "energy_without_thermal_terms_by_ωB97M-V_kJ_per_mol": 28.1, "centre": "In2", "centre's_charge": 1.56, "centre's_neighbours": [{"atoms": "In2–Sb5", "group": "SbH₃, which leaves", "length_ang": 4.365, "bond_order": 0.04, "charge": -0.17}, {"atoms": "In2–O1", "group": "OH₂", "length_ang": 2.359, "bond_order": 0.24, "charge": -0.76, "hydrogen_bonds_accepted": 0, "angle_from_the_leaving_atom": 73}, {"atoms": "In2–O3", "group": "OH", "length_ang": 2.147, "bond_order": 0.4, "charge": -0.86, "hydrogen_bonds_accepted": 1, "angle_from_the_leaving_atom": 46}, {"atoms": "In2–O4", "group": "OH", "length_ang": 2.101, "bond_order": 0.5, "charge": -0.96, "hydrogen_bonds_accepted": 1, "angle_from_the_leaving_atom": 70}, {"atoms": "In2–O6", "group": "OH", "length_ang": 2.098, "bond_order": 0.51, "charge": -0.95, "hydrogen_bonds_accepted": 1, "angle_from_the_leaving_atom": 153}, {"atoms": "In2–O8", "group": "OH", "length_ang": 2.118, "bond_order": 0.52, "charge": -1.03, "hydrogen_bonds_accepted": 0, "angle_from_the_leaving_atom": 108}], "other_changing_bonds": [{"atoms": "O3–H11", "length_ang": 1.326, "bond_order": 0.33}, {"atoms": "Sb5–H11", "length_ang": 1.949, "bond_order": 0.62}]}, {"point": "the products' complex", "molecules": "InH₄O₄⁻ + SbH₃ + 3 H₂O", "free_energy_at_25_C_kJ_per_mol": {"ωB97M-V": 20.7, "PBE0-D3(BJ)": 32.4, "r²SCAN-D4": 22.5, "LC-ωPBE-D3(BJ)": 18.0, "ωB97M-V in C-PCM": 14.2}, "energy_without_thermal_terms_by_ωB97M-V_kJ_per_mol": -42.0, "centre": "In2", "centre's_charge": 1.57, "centre's_neighbours": [{"atoms": "In2–Sb5", "group": "SbH₃, which leaves", "length_ang": 4.34, "bond_order": 0.03, "charge": 0.39}, {"atoms": "In2–O1", "group": "OH", "length_ang": 2.084, "bond_order": 0.52, "charge": -0.96, "hydrogen_bonds_accepted": 1}, {"atoms": "In2–O3", "group": "OH", "length_ang": 2.082, "bond_order": 0.53, "charge": -0.94, "hydrogen_bonds_accepted": 1}, {"atoms": "In2–O4", "group": "OH", "length_ang": 2.089, "bond_order": 0.51, "charge": -0.96, "hydrogen_bonds_accepted": 1}, {"atoms": "In2–O9", "group": "OH", "length_ang": 2.073, "bond_order": 0.58, "charge": -1.0, "hydrogen_bonds_accepted": 0}], "imaginary_modes_counted_as_real_per_cm": ["15i"]}], "barrier": {"at_25_C_kJ_per_mol": {"ωB97M-V": 124.1, "PBE0-D3(BJ)": 131.0, "r²SCAN-D4": 114.9, "LC-ωPBE-D3(BJ)": 120.9, "ωB97M-V in C-PCM": 119.8}, "range_over_the_methods_kJ_per_mol": 16.1, "that_range_as_percent_of_ωB97M-V's_barrier": 13, "by_ωB97M-V_it_runs": "from the reactants' complex to saddle 1", "its_parts_by_ωB97M-V_kJ_per_mol": {"energy_in_a_vacuum": 114.6, "the_continuum": 31.0, "zero_point_energy": -19.4, "thermal_enthalpy": 0.7, "minus_T_times_entropy": -2.8}, "the_same_rise_by_the_structures'_B3LYP-D4_kJ_per_mol": 140.6}, "rates": [{"celsius": 25, "barrier_by_ωB97M-V_kJ_per_mol": 124.1, "log10_of_the_rate_per_second_with_1_mol_per_L_of_etchant": {"ωB97M-V": -8.9, "PBE0-D3(BJ)": -10.2, "r²SCAN-D4": -7.3, "LC-ωPBE-D3(BJ)": -8.4, "ωB97M-V in C-PCM": -8.2}}, {"celsius": 80, "barrier_by_ωB97M-V_kJ_per_mol": 123.5, "log10_of_the_rate_per_second_with_1_mol_per_L_of_etchant": {"ωB97M-V": -5.4, "PBE0-D3(BJ)": -6.4, "r²SCAN-D4": -4.0, "LC-ωPBE-D3(BJ)": -4.9, "ωB97M-V in C-PCM": -4.8}}], "net_reaction": {"about": "That bond's reaction with the neutral reagent, between separate molecules in the continuum with no explicit water, each at 1 mol/L but for water, which is pure. Against eight measured equilibria, ωB97M-V's net reactions are 28 kJ/mol (109%) too favourable for the four in which HF replaces a borate's OH, and 6 (47%) off on average for the rest.", "smiles": "O + [OH][In]([OH])(<-[OH2])[SbH2] >> [OH][In]([OH])([OH])<-[OH2] + [SbH3]", "free_energy_at_25_C_kJ_per_mol": {"ωB97M-V": 53.5, "PBE0-D3(BJ)": 65.9, "r²SCAN-D4": 56.3, "LC-ωPBE-D3(BJ)": 48.9, "CCSD(T)": 53.3, "ωB97M-V in C-PCM": 54.7}, "energy_without_thermal_terms_by_ωB97M-V_kJ_per_mol": 76.3}, "starts_in_the_search": 9635, "series": ["In(OH)₂(H₂O) bound to an element of group V, in which what changes is the group that leaves", "M(OH)₂(H₂O)–SbH₂, in which what changes is the element M", "In(OH)₂(H₂O)–SbH₂ with each etchant"], "structures_ang": {"the separate cluster": ["O -1.112 -1.360 -0.042", "In -0.034 0.737 -0.012", "O -0.650 1.147 -1.964", "O -1.577 1.599 1.098", "Sb 2.546 0.442 0.978", "H -0.655 -2.000 -0.615", "H 0.086 0.996 -2.576", "H -1.125 -1.775 0.838", "H -2.349 1.727 0.526", "H 1.992 -0.805 2.027", "H 2.879 -0.708 -0.257"], "the reactants' complex": ["O -1.425 1.727 0.632", "In 0.003 1.398 -0.899", "O 1.633 1.577 0.440", "O -0.124 -0.729 -1.143", "Sb -0.069 2.906 -3.246", "O -1.072 -0.110 2.562", "O 1.572 -2.378 0.064", "O -1.945 -1.884 0.538", "O 1.673 -0.481 2.135", "H -2.321 1.669 0.266", "H 2.462 1.690 -0.049", "H -0.230 -0.932 -2.085", "H -0.104 -0.285 2.498", "H -1.690 2.400 -3.536", "H 0.536 1.572 -4.150", "H -1.227 0.604 1.880", "H 0.936 -1.780 -0.430", "H 1.052 -3.164 0.287", "H -1.334 -1.497 -0.140", "H -1.721 -1.365 1.342", "H 1.682 -1.244 1.515", "H 1.714 0.308 1.519"], "held point 1": ["O -1.535 2.184 -0.228", "In -1.031 0.332 -0.980", "O -1.500 -0.056 -2.940", "O -1.602 -1.047 0.454", "Sb 1.685 -2.809 -2.456", "O 0.183 2.901 1.693", "O 1.162 0.348 -0.969", "O 1.808 0.685 1.557", "O 0.170 -1.334 2.423", "H -1.544 2.843 -0.940", "H -0.906 -0.770 -3.232", "H -1.704 -1.914 0.032", "H -0.484 2.665 0.987", "H 0.513 -2.419 -3.674", "H 0.443 -3.544 -1.499", "H -0.330 2.982 2.511", "H 1.503 0.431 -0.019", "H 1.460 -0.545 -1.329", "H 1.266 -0.038 1.961", "H 1.264 1.501 1.692", "H -0.299 -1.156 3.252", "H -0.522 -1.240 1.704"], "intermediate 1": ["O -0.583 -0.188 -2.173", "In -0.917 -0.689 0.070", "O -1.223 -1.273 2.302", "O 0.958 -1.597 0.154", "Sb 1.544 0.553 3.481", "O -2.609 -1.782 -0.367", "O -0.713 2.509 -1.814", "O -1.102 1.340 0.520", "O 1.942 -1.202 -2.263", "H -0.579 0.803 -2.232", "H -0.474 -0.797 2.780", "H 1.707 -1.362 -1.298", "H 1.431 -1.200 0.908", "H 2.522 -0.064 2.189", "H 1.085 1.901 2.491", "H -2.783 -1.724 -1.319", "H 0.343 -0.477 -2.384", "H 2.631 -0.522 -2.250", "H 0.151 2.946 -1.848", "H -0.477 1.527 1.244", "H -2.039 -0.895 2.672", "H -0.814 2.193 -0.865"], "saddle 1": ["O 0.665 -0.412 -1.441", "In -0.959 -0.513 0.267", "O 0.656 -1.513 1.269", "O -0.856 1.584 0.192", "Sb 2.739 0.858 2.138", "O -2.030 -1.589 -1.180", "O 1.332 2.238 -1.105", "O -2.396 -0.770 1.802", "O -1.085 -0.856 -3.515", "H 0.198 -0.511 -2.307", "H 1.531 -0.594 1.654", "H -0.895 -1.644 -4.045", "H -1.123 1.958 1.045", "H 1.543 1.689 3.063", "H 3.358 0.105 3.563", "H -2.968 -1.620 -0.943", "H 1.045 0.502 -1.438", "H -1.576 -1.190 -2.704", "H 0.524 2.120 -0.519", "H -2.115 -0.276 2.586", "H 0.332 -1.879 2.109", "H 2.080 2.314 -0.493"], "the products' complex": ["O -0.413 0.587 -1.840", "In -1.067 -0.584 -0.245", "O -0.171 -2.431 -0.590", "O -0.287 0.144 1.551", "Sb -2.130 3.594 0.255", "O 2.380 -0.175 1.226", "O 2.235 -2.849 0.433", "O 2.271 0.868 -1.394", "O -3.113 -0.912 -0.184", "H -0.808 1.470 -1.748", "H -0.801 -3.149 -0.425", "H -0.509 1.088 1.605", "H 1.412 -0.018 1.401", "H -2.721 1.986 0.383", "H -0.567 3.108 0.781", "H -1.697 3.351 -1.392", "H 1.306 -2.744 0.066", "H 2.143 -3.450 1.187", "H 2.368 0.524 -0.478", "H 1.300 0.787 -1.578", "H 2.420 -1.134 1.005", "H -3.550 -0.062 -0.019"]}, "run_times": ["search by a learned potential (OrbMol-v2) plus a model of solvation, 6 runs (11 to 22 atoms): 65 to 1,299 s each on 16 vCPUs (AMD EPYC, Intel Xeon).", "convergence of saddles, with the descents to their ends, by B3LYP-D4 in C-PCM water, in PySCF, 6 runs (22 atoms): 362 to 1,498 s each on 8 vCPUs (AMD EPYC, Intel Xeon).", "relaxation of the lowest candidates by B3LYP-D4 in C-PCM water, in PySCF, 3 runs (22 atoms): 301 to 398 s each on 8 vCPUs (AMD EPYC, Intel Xeon).", "vibrations by B3LYP-D4 in C-PCM water, in PySCF, 5 runs (22 atoms): 439 to 619 s each on 16 vCPUs (AMD EPYC, Intel Xeon).", "def2-TZVPD single points in PySCF, in four functionals in SMD water, and in ωB97M-V also in C-PCM and a vacuum, 13 runs (3 to 22 atoms): 18 to 962 s each on 4 vCPUs (AMD EPYC, Intel Xeon).", "relaxation of the lowest candidates by B3LYP-D4 in C-PCM water, in PySCF, 5 runs (3 to 11 atoms): 12 to 170 s each on 4 vCPUs (AMD EPYC, Intel Xeon).", "vibrations by B3LYP-D4 in C-PCM water, in PySCF, 5 runs (3 to 11 atoms): 7 to 253 s each on 4 vCPUs (AMD EPYC).", "search by a learned potential (OrbMol-v2) plus a model of solvation, 3 runs (3 to 10 atoms): 10 to 211 s each on 4 vCPUs (AMD EPYC)."]}